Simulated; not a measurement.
{"formula": "LaPuBr5", "space_group": "P2_1/m", "property": "effective masses", "method": {"name": "r²SCAN+rVV10 without spin–orbit coupling or phonons, as the bare bands' conductivity masses, averaged over each edge's carriers at 300 K", "program": "The DFT code and BoltzTraP2 26.3.1"}, "notes": ["A carrier's mass is the harmonic mean over directions.", "The distance to the next band is the least at one k-point, among the states within 0.1 eV of the edge.", "A density-of-states mass is that of one band with both spins which would hold as many carriers.", "The moments are held in their order, which a real crystal may have lost at 300 K. Another order, even of nearly the same energy, can halve or double a heavy mass.", "Values are capped at 50 mₑ. A heavier mass is only rough, and the interpolation's noise can make it far too light.", "In reality an actinide's 5f bands are much changed by spin–orbit coupling and by correlation, which are left out, so the figures for any edge that is made of them are only a rough guide.", "Coordinates of k are in the reciprocal axes of the conventional cell.", "The remaining notes are on the crystal's structure and ground state.", "A partly filled 5f shell has several states in r²SCAN, and a calculation can end in one that is up to 0.1 eV per atom above the lowest, with another gap and another ranking of the magnetic orders.", "r²SCAN puts the filled 5f levels of plutonium too high and the empty ones too low, so the real gap may be much wider than r²SCAN's, as it was by 1.5 to 2 eV in our tests of three dioxides.", "The ground state's two gaps alone don't show whether spin–orbit coupling has inverted the bands.", "r²SCAN+rVV10 can choose the wrong magnetic order, or give one to a crystal that really has none."], "caution": "Some of these results are doubtful; see the notes after them.", "values": {"electron_mass_mₑ": 3.2, "electron_masses_by_direction_mₑ": {"along b": 1.1, "along [10−1]": 23, "at 28° from a": 43}, "electron_density_of_states_mass_mₑ": 3.8, "effective_density_of_conduction_states_at_300_K_per_cm3": 1.8e+20, "conduction_bottom_at": "near k = (0.27, 0, 0)", "distance_to_the_next_conduction_band_of_its_spin_eV": 0.0, "distance_to_the_conduction_bottom_of_the_other_spin_eV": 0.42, "hole_mass_mₑ": 11, "hole_masses_by_direction_mₑ": {"along b": 5.3, "at 2° from the normal to the bc plane": 13, "at 2° from c": "over 50"}, "hole_density_of_states_mass_mₑ": 6.3, "effective_density_of_valence_states_at_300_K_per_cm3": 3.9e+20, "valence_top_at": "zone-boundary point k = (0.5, 0, 0.5)", "distance_to_the_next_valence_band_of_its_spin_eV": 0.0, "distance_to_the_valence_top_of_the_other_spin_eV": "over 3"}, "structure": {"cell": {"a": 7.845, "b": 4.207, "c": 13.465, "beta": 88.52}, "sites": [["La", "2e", 0.0748, 0.25, 0.1596], ["Pu", "2e", 0.5677, 0.25, 0.6548], ["Br", "2e", 0.1715, 0.25, 0.7738], ["Br", "2e", 0.1494, 0.25, 0.377], ["Br", "2e", 0.4528, 0.25, 0.1799], ["Br", "2e", 0.6586, 0.25, 0.4314], ["Br", "2e", 0.8053, 0.25, 0.9891]], "relaxed_in": "r²SCAN+rVV10", "starting_structure": "a calculated one from the Alexandria database"}, "ground_state": {"method": "r²SCAN+rVV10", "program": "dft", "energy_above_hull_meV_per_atom": 21, "magnetic_order": "ferromagnetic", "kind_of_order_is_decided_in_this_method": false}, "notes_on_the_results": {"notes": ["Spin–orbit coupling, which is left out, takes much of r²SCAN+rVV10's gap, so the real masses may be far from these, and even several times lighter.", "Holes, whose edge lies at the zone-boundary point k = (0.5, 0, 0.5): 5.32 mₑ along b, 12.7 at 2° from the normal to the bc plane and 110 at 2° from c, with a harmonic mean of 10.9. Their density-of-states mass, that of one band with both spins which would hold as many carriers as all their valleys do, is 6.26 mₑ. At the edge's own wavevector, the next band of its spin lies 0.04 eV lower. Among the states within 0.1 eV of the edge, that vertical distance falls to zero. The other spin's edge lies about 3.01 eV lower.", "HSE06 puts the conduction bottom at Γ, so the electrons' masses may differ from these.", "The gap of these bands, 0.19 eV, is well under HSE06's, 0.65, so their edges may be other states than the real ones, or have other shapes.", "The remaining notes are on the crystal's structure and ground state.", "The crystal's strongest bonds, judged by their lengths, formed layers before its relaxation, and now form a three-dimensional network.", "The ground state's moments on plutonium are the spins alone, without the orbital moments that spin–orbit coupling brings. The real moments on plutonium, and their order, may be quite different, or they may vanish.", "The magnetic order is undecided, since the lowest states are too close to rank with confidence."], "on_the_method": {"known_error": "We have no test on magnets or on bands as narrow as its electrons' and holes', whose masses depend strongly on the functional, and whose real carriers often hop as small polarons."}}, "run_times": {"this_property": ["r²SCAN+rVV10 single point with band energies, 6 runs (14 atoms, 100 k-points, spin-polarised): from 1.7 min (bands at 42 k-points) to 3.4 min (bands at 320 k-points) on 16 vCPUs (Intel Xeon), summing to 13 min.", "BoltzTraP2, band interpolation and Boltzmann transport (14 atoms, 12 bands, 327 irreducible k-points): 5 s on 4 vCPUs (Intel Xeon).", "Together these used 3.4 vCPU-hours."]}}